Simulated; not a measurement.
{"formula": "Bi4O3(BO3)2", "space_group": "P2_1/c", "property": "relaxed structure and ground state", "method": {"name": "PBE0", "program": "dft", "in_general": "The crystal is relaxed with density functional theory in a plane-wave PAW code, using PBE0, a hybrid functional with a quarter of exact exchange, with spin. DFT starts from a learned potential's guess (PET-MAD or PET-OMat) where that lies near the starting structure, and from the starting structure too where the guess goes far. A few collinear magnetic orders are tried wherever a moment survives, and the relaxation keeps the starting symmetry unless such an order lowers it. All this is at 0 K, for perfectly ordered crystals, without zero-point energy, spin–orbit coupling, a Hubbard U or long-range dispersion forces. Here r²SCAN relaxes each crystal first and searches its magnetic orders. PBE0 then relaxes it again on a coarser k-mesh, and its energy is corrected to the usual mesh by the change that r²SCAN shows between the two. In HSE06, where we tested it, that leaves an error of about 2 meV per atom in an insulator, and up to 20 in a metal. Where both functionals give a crystal no moments and a gap of over 0.15 eV, and r²SCAN shows that the coarser mesh displaces its structure, that is corrected in the same way.", "caveats": ["PBE0 is meant for wide gaps. In our tests, those that it put under 5 eV were 0.5 eV too wide on average, though ZnO's and AgCl's were a little too narrow.", "Spin–orbit coupling, which is left out, may narrow this gap. In our tests on 266 insulators with bismuth, pooled over methods from PBE and r²SCAN to hybrids and G₀W₀, it took 0.45 eV off the gap in the median, and up to 1.7."]}, "values": {"volume_Å3_per_atom": 13.76, "density_g_per_cm3": 8.06, "formation_energy_eV_per_atom": -1.628, "band_gap_eV": 4.8, "least_direct_gap_eV": 4.8, "magnetic_order": "none"}, "structure": {"cell": {"a": 11.158, "b": 6.667, "c": 11.099, "beta": 90.71}, "sites": [["Bi", "4e", 0.0058, 0.0804, 0.1567], ["Bi", "4e", 0.1555, 0.5703, 0.0205], ["Bi", "4e", 0.3037, 0.0538, 0.9866], ["Bi", "4e", 0.4948, 0.0156, 0.3482], ["B", "4e", 0.2528, 0.237, 0.765], ["B", "4e", 0.2744, 0.7343, 0.2447], ["O", "4e", -0.0017, 0.608, 0.8985], ["O", "4e", 0.1156, 0.5958, 0.5033], ["O", "4e", 0.1572, 0.6791, 0.2186], ["O", "4e", 0.1803, 0.231, 0.866], ["O", "4e", 0.2125, 0.1856, 0.158], ["O", "4e", 0.3112, 0.725, 0.8596], ["O", "4e", 0.3516, 0.7575, 0.6477], ["O", "4e", 0.3655, 0.1616, 0.7821], ["O", "4e", 0.4216, 0.1541, 0.512]], "relaxed_in": "PBE0", "starting_structure": "a measured one from the Crystallography Open Database", "before_relaxation": {"space_group": "P2_1/c", "cell": {"a": 11.107, "b": 6.627, "c": 11.044, "beta": 91.04}, "sites": [["Bi", "4e", 0.0022, 0.0768, 0.1592], ["Bi", "4e", 0.157, 0.5622, 0.0187], ["Bi", "4e", 0.3053, 0.0476, 0.9915], ["Bi", "4e", 0.492, 0.0177, 0.3469], ["B", "4e", 0.2514, 0.2352, 0.7668], ["B", "4e", 0.2712, 0.742, 0.2476], ["O", "4e", 0.0024, 0.6053, 0.8942], ["O", "4e", 0.1194, 0.6055, 0.502], ["O", "4e", 0.16, 0.6795, 0.2197], ["O", "4e", 0.1788, 0.2291, 0.8674], ["O", "4e", 0.2108, 0.1861, 0.1593], ["O", "4e", 0.3112, 0.7092, 0.8597], ["O", "4e", 0.353, 0.7461, 0.6465], ["O", "4e", 0.3642, 0.1565, 0.7818], ["O", "4e", 0.4203, 0.1528, 0.5125]]}}, "measured": ["Measured at an unlisted temperature: a = 11.107 Å, b = 6.627 Å, c = 11.044 Å and β = 91.04° (Hyman and Perloff, Acta Crystallographica B, 1972; COD 2105402). The relaxed volume is 1.6% larger. In the measured cell, the relaxed fractional coordinates put every atom within 0.11 Å of its measured place."], "notes_on_the_results": {"notes": ["Relaxed Bi₄O₃(BO₃)₂: space group P2_1/c, 60 atoms in the primitive cell, 13.76 Å³ per atom, 8.06 g/cm³", "Neighbours: Bi1 has 7 O (5 at 2.17 to 2.41 and 2 at 2.94 to 2.97 Å) [2 more O at 3.23 to 3.26 Å]. Bi2 has 7 O (4 at 2.22 to 2.32 and 3 at 2.71 to 2.85 Å) [1 more O at 3.05 Å]. Bi3 has 7 O at 2.25 to 2.79 Å. Bi4 has 6 O at 2.13 to 2.69 Å. B1 and B2 have 3 O at 1.36 to 1.39 Å. O1 has 4 Bi (3 at 2.17 to 2.28 and 1 at 2.97 Å). O2 has 4 Bi at 2.22 to 2.41 Å. O3 and O5 have 1 B at 1.37 to 1.38 Å and 2 Bi at 2.32 to 2.41 Å. O4 and O7 have 1 B at 1.39 Å and 3 Bi (1 at 2.25 to 2.29 and 2 at 2.79 to 2.94 Å). O6 and O8 have 1 B at 1.36 to 1.37 Å and 3 Bi at 2.44 to 2.71 Å. O9 has 3 Bi (1 at 2.13, 1 at 2.21 and 1 at 2.36 Å). The shortest Bi–B distance is 2.80 Å and Bi–Bi 3.38 Å.", "Formation energy: −1.628 eV per atom, from rhombohedral Bi (space group R-3m), α-rhombohedral B (space group R-3m) and O₂ molecules.", "Magnetism: no moments.", "r²SCAN had relaxed the crystal to 13.65 Å³ per atom.", "Band gap (PBE0): 4.80 eV, direct, at Γ. Spin–orbit coupling, which is left out, may narrow this gap. In our tests on 266 insulators with bismuth, pooled over methods from PBE and r²SCAN to hybrids and G₀W₀, it took 0.45 eV off the gap in the median, and up to 1.7. On this structure r²SCAN's gap is 3.35 eV, and direct. PBE0 is meant for wide gaps. In our tests, those that it put under 5 eV were 0.5 eV too wide on average, though ZnO's and AgCl's were a little too narrow."]}, "run_times": {"this_calculation": ["The learned potential PET-MAD, first guess at the structure, which DFT may not use (60 atoms): 16 s on 4 vCPUs (AMD EPYC).", "r²SCAN single point, 3 runs (60 atoms): from 16 s (12 k-points, spin-polarised) to 48 s (54 k-points) on 16 vCPUs, summing to 91 s.", "r²SCAN single point (60 atoms, 4 k-points): 55 s on 4 vCPUs (Intel Xeon).", "r²SCAN relaxation (60 atoms, 12 k-points, 9 steps): 43 s on 16 vCPUs (Intel Xeon).", "PBE0 relaxation (60 atoms, 4 k-points, 10 steps): 4.0 min on 16 vCPUs (AMD EPYC).", "r²SCAN single point with band energies, 2 runs (60 atoms, 12 k-points): 18 s (bands at 5 k-points) and 66 s (bands at 58 k-points) on 16 vCPUs (AMD EPYC).", "PBE0 single point (60 atoms, 12 k-points): 56 s on 32 vCPUs (Intel Xeon).", "Together these used 2.6 vCPU-hours."]}}